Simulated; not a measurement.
{"formula": "La3Co4Sn4", "space_group": "C2/m", "property": "Bader charges", "method": {"name": "r²SCAN, with Bader's analysis of the density", "program": "our DFT code", "known_error": "In our tests on over 100 crystals, our DFT code's and VASP's mean charges of an element differed by 0.01 e in the median, and by about 0.3 e at most, in perchlorates, where our DFT code's match a calculation with all the electrons."}, "notes": ["Sites are numbered by element in the order of the structure's list, and are given only where an element's atoms differ by 0.05 e or more.", "A Bader charge is not an oxidation state: in a salt it's usually smaller, and in an alloy it also counts how the atoms share the space.", "Our own script averages the atoms' charges, and gives any maximum of the density on a bond between two like atoms of a non-metal or metalloid to those atoms.", "Electrons between the atoms, as in an electride, count as an atom's unless the density has a maximum there.", "The values leave out spin–orbit coupling.", "The remaining notes are on the crystal's structure and ground state.", "r²SCAN puts the magnetic metals Cr, Fe and Co too low in energy beside many of their compounds, so one that has been made can seem unstable, most of all where that element is among its competing phases.", "r²SCAN can give a metal moments that are too large, or that the real one lacks, and can choose the wrong order."], "structure": {"cell": {"a": 25.581, "b": 4.483, "c": 4.602, "beta": 97.31}, "sites": [["La", "2a", 0, 0, 0], ["La", "4i", 0.1581, 0, 0.6841], ["Co", "4i", 0.2499, 0, 0.2749], ["Co", "4i", 0.4022, 0, 0.9478], ["Sn", "4i", 0.3008, 0, 0.8035], ["Sn", "4i", 0.4435, 0, 0.4721]], "relaxed_in": "r²SCAN", "starting_structure": "a guess, made by putting other elements into a structure that a learned potential had relaxed, and scaling its cell"}, "values": {"mean_charges_e": {"La": 1.48, "Co": -0.38, "Sn": -0.73}, "charges_of_unlike_sites_e": {"Co1": -0.34, "Co2": -0.43, "Sn1": -0.58, "Sn2": -0.87}, "mean_basin_volumes_Å3": {"La": 24.0, "Co": 18.7, "Sn": 28.8}}, "ground_state": {"method": "r²SCAN", "program": "our DFT code", "energy_above_hull_meV_per_atom": 186, "magnetic_order": "antiferromagnetic"}, "notes_on_the_results": {"notes": ["The remaining notes are on the crystal's structure and ground state.", "The crystal's relaxation began in space group Immm with 11 atoms in the primitive cell, and didn't keep that symmetry."]}, "run_times": {"this_property": ["Our DFT code, r²SCAN single point with Bader charges (22 atoms, 196 k-points, spin-polarised): 2.0 min on 16 vCPUs (AMD EPYC)."]}}